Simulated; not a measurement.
{"formula": "Ga2O3", "space_group": "C2/m", "property": "point defect", "of": {"defect": "O vacancy", "site": ["O", "4i", 0.1642, 0, 0.6092]}, "method": {"name": "r²SCAN supercell at one k-point, searched from several starting structures in PBEsol, corrected for its size, and set against HSE06's band edges, with the energies of the states that are stable or nearly so from a larger supercell of 160 atoms", "program": "VASP 6.6.1, with our DFT code for the band edges and the permittivity, and pydefect 0.10.1 for the correction", "known_error": "Seven anion vacancies' levels were 0.6 eV from measured ones on average; formation energies were 0.5 eV off for Schottky and Frenkel pairs, nearly all in halides, and a like calculation of neutral oxygen vacancies was 0.8 eV off; those tests had no larger supercell."}, "notes": ["Only the nearest neighbours are listed, so longer bonds may be left out. An element's sites are numbered in the order in which the structure lists them. HSE06 often makes so wide a gap too narrow, by a few tenths of an eV or, in the widest, by over 2 eV, so levels may lie further from one edge or both than is given, and one just inside the true gap may be missed. The edges' error also passes into the formation energies of charged states, and of those with a shallow or localised carrier.", "The remaining notes are on the crystal's structure and ground state.", "The gap in r²SCAN is typically 20 to 30% too narrow, by our tests."], "caution": "Some of these results are doubtful; see the notes after them.", "values": {"host_band_gap_eV": 4.18, "stable_charges": [2, 0], "further_charges_may_be_stable": true, "transition_levels": [{"charges": "+2/0", "above_valence_band_eV": 2.79, "below_conduction_band_eV": 1.39}], "formation_energy_with_fermi_level_at_valence_band_top_eV": {"+2": -4.12, "+1": -1.16, "0": 1.47}, "formation_energy_with_fermi_level_in_mid_gap_eV": 0.06, "growth_for_these_energies": {"favours_the_defect": "most", "chemical_potentials_from_elements_at_0_K_eV": {"O": -3.36}, "in_equilibrium_with": ["solid GaO from our own calculations"]}, "opposite_growth": {"chemical_potentials_from_elements_at_0_K_eV": {"O": -1.1}, "in_equilibrium_with": ["O₂ gas at 1000 K and 1 bar"], "adds_to_formation_energy_eV": 2.26}, "capture_of_a_carrier": {"charge_before": 0, "captures": "hole", "zero_phonon_line_eV": 2.63, "relaxation_energy_eV": 1.22, "mean_phonon_energy_meV": 44, "huang_rhys_factor": 27.7, "classical_barrier_to_nonradiative_capture_eV": 0.41, "emission_peak_if_radiative_eV": 1.41, "emission_width_at_300_K_eV": 0.65}}, "structure": {"cell": {"a": 12.255, "b": 3.039, "c": 5.808, "beta": 103.81}, "sites": [["Ga", "4i", 0.0905, 0, 0.2948], ["Ga", "4i", 0.3413, 0, 0.1855], ["O", "4i", 0.1642, 0, 0.6092], ["O", "4i", 0.1733, 0, 0.0635], ["O", "4i", 0.4963, 0, 0.7562]], "relaxed_in": "r²SCAN", "starting_structure": "a measured one from the Crystallography Open Database"}, "ground_state": {"method": "r²SCAN", "program": "our DFT code", "energy_above_hull_meV_per_atom": 0, "magnetic_order": "none"}, "notes_on_the_results": {"notes": ["Charges from +2 to 0 were calculated, in a supercell of 80 atoms whose images lie 9.5 Å apart. There, at one mean-value k-point, away from Γ, VASP relaxed 23 defect structures with PBEsol, and then, with r²SCAN, the best at each charge that the defect held. A relaxation stops, often at its first step in the second functional, once it is predicted to gain under 4 meV more in the first or 8 meV in the second, and that gain is counted. One that runs out of steps may have up to 50 meV left. The size correction (after Kumagai and Oba) uses a static permittivity of 10.0 to 12.4 by axis. Each of three sites of O had its own search through the charges. The numbers here are for the site O1, on which the defect costs least in r²SCAN, to within 0.1 eV, in mid-gap.", "Aligned by the mean electrostatic potential, HSE06's valence-band top lies 0.85 eV below r²SCAN's, and its conduction-band bottom 0.33 eV above r²SCAN's, whose gap is 3.00 eV with the supercell's settings. Unless it is said below, a deep level stays put while those edges move, so its depth changes by that edge's shift.", "With r²SCAN, VASP also relaxed the states that are stable or nearly so in a larger supercell, of 160 atoms whose images lie 12.2 Å apart, and corrected them likewise. That changed their energies by +0.14 eV at +2, −0.01 eV at +1 and −0.01 eV at 0. The results include those changes, while the structures, the relaxation that follows a capture and any other state's energy are the first cell's. Counting from the valence-band top, the first cell alone gave (+2/0) at 2.87 eV. A still larger cell might move the formation energy by up to as much again, either way.", "The level (+2/0) takes more than one electron at once (negative U), and there the charge +1 lies 0.17 eV higher.", "At a charge of +2, one Ga atom nearby moves 1.2 Å away from the site, and then has 3 O at 1.83 Å. At a charge of 0, its 3 nearest Ga (at first 1.83 to 1.94 Å away) move by up to 0.3 Å inwards.", "At a charge of 0 the defect can capture a hole from the valence-band top, which frees 2.63 eV. The atoms then move, by 3.6 amu^½ Å in mass-weighted distance, and give 1.22 eV to phonons, so the emission peaks at 1.41 eV. Of that relaxation, 0.34 eV is the correction for the cell's size, mostly for the ions' polarisation beyond it. The motion and its forces are only those within the cell. By the forces that set off that motion, the phonons' mean energy is 44 meV, and so the Huang–Rhys factor is 28. That makes the band 0.54 eV wide at half its height in the cold, and 0.65 eV at 300 K. The two states' parabolas cross 0.41 eV up, which is the classical barrier to capture without light. Any error in HSE06's gap passes into these energies. This capture is at the level (+1/0), 2.63 eV above the valence-band top and 1.55 eV below the conduction-band bottom. That isn't among the levels above, since the state at a charge of +1 misses being stable by 0.17 eV where it comes nearest. In that state, with one unpaired electron and 38% of the atoms' spin on one Ga, its 3 nearest Ga (at first 1.83 to 1.94 Å away) move by up to 0.2 Å outwards and 0.1 Å inwards. Stiff modes rule the phonons' mean energy, so the Huang–Rhys factor is a lower bound. The hole is taken from its band's edge, though by this method it first traps itself in this crystal, by 0.67 eV, which would lower the zero-phonon line by as much. In our tests in GaN, this method's emission peaks were 0.15 to 0.9 eV too low.", "No run was made at a negative charge, since the search stops where PBEsol shows no level of the defect's own for more electrons, so such a state isn't ruled out.", "The levels on the other sites are only for information, and are from r²SCAN's energies in the first supercell, counted from HSE06's valence-band top. On O2 it costs 0.16 eV more in mid-gap, and has (+2/0) at 2.92 eV. On O3 it costs 0.92 eV more in mid-gap, and has (+2/0) at 2.12 eV. Another site is within 0.1 eV of the cheapest somewhere in the gap, and its donor and deepest levels may differ from the reported site's by over 0.25 eV, so the real crystal may have both sites' levels.", "O₂ is taken as no richer than at 1000 K and 1 bar, and all else is at 0 K. With the Fermi level less than 2.06 eV above the valence-band top its energy is below zero, so it would form until it had pushed the Fermi level back."]}, "run_times": {"this_property": ["Our DFT code, r²SCAN single point (10 atoms, 96 k-points): 14 s on 4 vCPUs (Intel Xeon).", "Our DFT code, HSE06 single point with band energies (10 atoms, 72 k-points, bands at 5 k-points): 32 s on 16 vCPUs (Intel Xeon).", "Our DFT code, r²SCAN single point with band energies (10 atoms, 200 k-points, bands at 4 k-points): 5 s on 4 vCPUs (Intel Xeon).", "Our DFT code, r²SCAN DFPT Γ-point phonons, permittivity and Born charges with their ground state (10 atoms, 96 k-points, further k-points of its own for the field's response): 20 s on 16 vCPUs (Intel Xeon).", "pydefect, finite-size charge corrections, 22 runs: 2 to 3 s each on 4 vCPUs, summing to 49 s.", "Its runs, timed or not, include those on the perfect crystal, and any on an element, but not those behind its hull of competing phases."]}}